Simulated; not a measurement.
{"formula": "Hf2Pd2AlSb", "space_group": "I-42d", "property": "point defect", "of": {"defect": "As on Sb's site"}, "method": {"name": "DD-RSH-CAM supercell at one k-point, with the atoms held where r²SCAN left them after a search in PBEsol, and corrected for its size", "program": "VASP 6.6.1, with our DFT code for the band gap and the permittivities, and pydefect 0.10.1 for the correction"}, "notes": ["Charges from +2 to −2 were calculated, in a supercell of 60 atoms whose images lie 11.7 Å apart. There, at one mean-value k-point, away from Γ, VASP relaxed 15 defect structures with PBEsol, and then, with r²SCAN, the best at each charge that the defect held. A relaxation stops, often at its first step in the second functional, once it is predicted to gain under 4 meV more in the first or 8 meV in the second, and that gain is counted. One that runs out of steps may have up to 50 meV left. The size correction (after Kumagai and Oba) uses a static permittivity of 22 to 23 by axis.", "An electron that might trap itself beside it wasn't sought. Only the nearest neighbours are listed, so longer bonds may be left out.", "The remaining notes are on the crystal's structure and ground state.", "In an intermetallic compound, boride, carbide or silicide of a transition metal, the gap in r²SCAN can be too wide as well as too narrow."], "structure": {"cell": {"a": 6.245, "c": 12.492}, "sites": [["Hf", "8c", 0, 0, 0.2449], ["Pd", "8d", 0.2425, 0.25, 0.125], ["Al", "4a", 0, 0, 0], ["Sb", "4b", 0, 0, 0.5]], "relaxed_in": "r²SCAN", "starting_structure": "a calculated one from the Open Quantum Materials Database"}, "values": {"host_band_gap_eV": 0.51, "stable_charges": [0], "transition_levels": []}, "ground_state": {"method": "r²SCAN", "program": "our DFT code", "energy_above_hull_meV_per_atom": 0, "magnetic_order": "none"}, "notes_on_the_results": {"notes": ["VASP then ran DD-RSH-CAM on one of the defect's structures and on the perfect cell, with the atoms held. Those are the states that were stable in r²SCAN or might become so, and the hybrid hasn't tested any other charge. The valence-band top is the perfect cell's highest level, moved by r²SCAN's step from its k-point to the true top, and the gap of 0.5 eV is DD-RSH-CAM's by our DFT code. These values leave out spin–orbit coupling, which narrows the ground state's gap by 0.02 eV. DD-RSH-CAM's share of exact exchange falls from 100% at short range to 6% at long range, which is the inverse of the crystal's electronic permittivity, and is half way between at 0.4 Å. Where a band edge is made of d levels whose shell isn't full, DD-RSH-CAM's gap can be far too wide: by 1 to 3 eV in the monoxides from MnO to NiO (Liu et al., 2020, J. Phys.: Condens. Matter 32, 015502). In our tests it is 0.7 eV too wide in TiO₂, whose shell is empty, and in LiCoO₂, whose cobalt has no moment, it is 6.5 eV where HSE06 gives 4.2.", "The defect is neutral at every Fermi level, with no level found in the gap. No positive state was found to be stable in the gap. No negative state was found to be stable in the gap.", "Counting from the valence-band top, the study from r²SCAN's energies, in HSE06's gap of 0.7 eV, has no level in the gap.", "At a charge of 0, it has 4 Pd at 2.69 Å and 6 Hf at 3.08 to 3.16 Å, where Sb had 4 Pd at 2.73 Å and 6 Hf at 3.12 to 3.19 Å."], "on_the_method": {"known_error": "This sort of defect wasn't checked systematically, but donors' levels deeper than 0.1 eV were 0.4 eV from measured ones on average, and anion vacancies' 0.2 eV."}}, "run_times": {"this_property": ["Our DFT code, r²SCAN DFPT permittivity and Born charges with their ground state (12 atoms, 147 k-points, further k-points of its own for the field's response): 44 s on 16 vCPUs (AMD EPYC).", "Our DFT code, RPA@r²SCAN dielectric matrix at one q-point with its ground state (12 atoms, 4 k-points, 1,016 empty bands, 150 eV screening cutoff): 78 s on 16 vCPUs (Intel Xeon).", "Our DFT code, DD-RSH-CAM single point (12 atoms, 75 k-points): 97 s on 16 vCPUs (Intel Xeon).", "Our DFT code, DD-RSH-CAM's screened stand-in single point with band energies (12 atoms, 75 k-points, bands at 5 k-points): 2.8 min on 16 vCPUs (Intel Xeon).", "Our DFT code, r²SCAN single point (12 atoms, 36 k-points): 18 s on 4 vCPUs (Intel Xeon).", "Our DFT code, HSE06 single point with band energies (12 atoms, 75 k-points, bands at 5 k-points): 4.8 min on 16 vCPUs (Intel Xeon).", "Our DFT code, r²SCAN single point with band energies (12 atoms, 75 k-points, bands at 4 k-points): 27 s on 4 vCPUs (Intel Xeon).", "Our DFT code, r²SCAN DFPT Γ-point phonons, permittivity and Born charges with their ground state (12 atoms, 147 k-points, further k-points of its own for the field's response): 4.9 min on 16 vCPUs (Intel Xeon).", "pydefect, finite-size charge corrections, 12 runs: 2 to 3 s each on 4 vCPUs (Intel Xeon), summing to 27 s.", "Its runs, timed or not, include those on the perfect crystal, and the semilocal search for the defect's structures."]}}